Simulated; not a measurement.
{"formula": "RbTl2Br3", "space_group": "Immm", "property": "spin–orbit splittings at the band edges", "method": {"name": "r²SCAN with spin–orbit coupling", "program": "dft", "known_error": "In our tests on 11 semiconductors with no atom heavier than tellurium, r²SCAN's split-off energies were typically 5% under the measured ones (in Carrier and Wei, arXiv:cond-mat/0403409), while its gaps are usually too narrow, and its spin splittings have had only one test against measurement (Sakano et al., arXiv:1205.3005)."}, "notes": ["The bands, and so the gap, were made self-consistent with spin–orbit coupling, with no atom moved.", "The crystal has an inversion, which with time reversal keeps every level twofold, so no band's spins are split.", "Coordinates of k are in the reciprocal axes of the conventional cell.", "The remaining notes are on the crystal's structure and ground state.", "Without spin–orbit coupling, the gap in r²SCAN+rVV10 of a halide of Tl or Pb is typically about 10% too narrow.", "With spin–orbit coupling a gap in r²SCAN+rVV10 is usually too narrow, so it needn't be nearer the real one than the gap without."], "values": {"r²SCAN_gap_without_the_coupling_eV": 3.28, "r²SCAN_gap_with_the_coupling_eV": 2.95, "valence_top_at": "near k = (0, 0.52, 0)", "conduction_bottom_at": "near k = (0, 0.52, 0)", "valence_spin_splitting_meV": 0, "valence_spin_splitting_coefficient_α_eV_Å": 0, "conduction_spin_splitting_meV": 0, "conduction_spin_splitting_coefficient_α_eV_Å": 0}, "structure": {"cell": {"a": 4.723, "b": 6.674, "c": 14.18}, "sites": [["Rb", "2a", 0, 0, 0], ["Tl", "4i", 0, 0, 0.3341], ["Br", "2d", 0.5, 0, 0.5], ["Br", "4j", 0.5, 0, 0.1713]], "relaxed_in": "r²SCAN+rVV10", "starting_structure": "a calculated one from the Alexandria database"}, "ground_state": {"method": "r²SCAN+rVV10", "program": "dft", "energy_above_hull_meV_per_atom": 25, "magnetic_order": "none"}, "notes_on_the_results": {"notes": ["Without the coupling, neither edge is a threefold level that lies clear of the other bands, so no split-off energy is given."]}, "run_times": {"this_property": ["r²SCAN single point, 2 runs (6 atoms): 11 s (48 k-points) and 15 s (200 k-points) on 4 vCPUs (Intel Xeon).", "r²SCAN single point with band energies, 3 runs (6 atoms, 48 k-points): from 9 s (bands at 10 k-points) to 19 s (bands at 63 k-points) on 4 vCPUs (Intel Xeon), summing to 42 s.", "r²SCAN+SOC single point with band energies (6 atoms, 48 k-points, with a search for the band edges over many further k-points): 10 s on 16 vCPUs (Intel Xeon).", "Together these used 7.2 vCPU-minutes."]}}